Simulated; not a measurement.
{"formula": "Zr4CoAl", "space_group": "P4/mcc", "property": "magnetic ground state among collinear orders", "method": {"name": "r²SCAN", "program": "dft", "known_error": "On metals of V to Ni other than oxides and halides in our tests, it told rightly whether a magnet has a net moment or is an antiferromagnet in 82 of 96, made strong magnets' net moments 14% too large on average, and gave moments to 13 of 22 that have no magnetic order. Its competing phases and elements may have used any of our builds. Put on one zero, their energies agreed within 0.13 meV per atom in nine of ten, but about one magnetic run in fifty ended in another state."}, "notes": ["The moments are spins alone, and a site's is that within a sphere whose radius is about 0.4 of its atom's shortest bond.", "r²SCAN puts the magnetic metals Cr, Fe and Co too low in energy beside many of their compounds, so one that has been made can seem unstable, most of all where that element is among its competing phases.", "Plain r²SCAN's moments in the antiferromagnetic metals that we tested were about right where the measured ones are large, but 1 to 2 μB too high where those are about 2 μB or less. Plain r²SCAN also gives moments, small or large, to many metals that have no magnetic order."], "caution": "Some of these results are doubtful; see the notes after them.", "values": {"magnetic_order": "antiferromagnetic", "kind_of_order_is_decided_in_this_method": true, "net_moment_μB_per_formula_unit": 0.0, "site_moments_μB": {"Zr": [0.08, -0.08], "Co": [0.44, -0.44]}, "list_of_orders": [{"order": "the ground state's order (spins opposed in none of the Co–Co pairs at 2.72 Å and all at 6.60 Å)", "energy_meV_per_magnetic_atom": -10.1}, {"order": "spins opposed in half of the Co–Co pairs at 2.72 Å and all at 6.60 Å", "energy_meV_per_magnetic_atom": -4.2}, {"order": "spins opposed in none of the Co–Co pairs at 2.72 Å and half at 6.60 Å", "energy_meV_per_magnetic_atom": -3.6}, {"order": "parallel spins", "energy_meV_per_magnetic_atom": 0}, {"order": "spins opposed in all of the Co–Co pairs at 2.72 Å and all at 6.60 Å (0.2 μB on Co)", "energy_meV_per_magnetic_atom": 3.1}]}, "structure": {"cell": {"a": 6.602, "c": 5.447}, "sites": [["Zr", "8m", 0.1474, 0.3222, 0], ["Co", "2a", 0, 0, 0.25], ["Al", "2c", 0.5, 0.5, 0.25]], "relaxed_in": "r²SCAN", "starting_structure": "a calculated one from the Alexandria database"}, "ground_state": {"method": "r²SCAN", "program": "dft", "energy_above_hull_meV_per_atom": 72}, "notes_on_the_results": {"notes": ["By their coarse meshes of k-points, the list's energies can be several meV off.", "Spins are parallel out to 5.45 Å, and opposed in all of the Co–Co pairs at 6.60 Å and in all at 7.14 Å. The spins form alternating (110) layers, 4.7 Å apart. DFT often gives a metal weak moments that the real one lacks, so this one's may not be real.", "This is the lowest state found from ten collinear starts. The list's distances and energies, per Co, are from rougher runs with fewer k-points, on the structure relaxed from parallel spins. With the full k-points, and relaxed only where that promised a gain, this state lies 10.2 meV per Co below parallel spins. Relaxing this order promised next to no gain, so its structure is the one to which the parallel start relaxed. The list leaves out further states, from +0.1 up."]}}